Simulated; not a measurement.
{"material": "amorphous Ge₀.₉La₀.₁O₁.₄₂N₀.₃₅ on GaN", "family": "amorphous insulators on GaN and silicon carbide", "design": {"channel": "GaN", "host": "Ge", "guest": "La", "share": 0.1, "nitrogen": 0.2}, "what": "one periodic stack of amorphous Ge₀.₉La₀.₁O₁.₄₂N₀.₃₅ and GaN(0001), with two interfaces", "formula": "Ga120La4Ge37H18N136O65", "method": "Quenched from the melt with the learned potential PET-MAD, and partly relaxed in r²SCAN with the channel's inner planes held. The barriers use this stack's line-up, HSE06 edges for the channel, and dielectric-dependent PBE0 edges for the vibrating glass. The channel is two mirrored halves, whose backs are capped with hydrogen and face each other across a gap.", "check_against_measurements": {"summary": "Barriers for holes were compared with 18 photoemission values from three groups, mostly of simple oxides on GaN. A change of insulator within one group's values was 0.63 eV off, against 1.03 eV for predicting no change, but among the metal oxides alone it was hardly better than predicting no change. Barriers for electrons failed the same check (1.6 eV off, no better than no change), and oxynitrides, the interface's own dipole and the other properties are unchecked.", "properties": {"barrier for holes": {"bar": "missed, with an error in a change of 0.63 eV, where 0.5 was allowed and predicting no change gives 1.03", "least_change_taken_as_resolved": "0.65 eV"}}, "failed": {"barrier for electrons": "an error in a change of 1.63 eV, against a bar of 0.50 and 1.60 for predicting no change"}}, "known_limit": "Against 12 measured cases on GaN and SiC, ten of this method's conduction edges were within about 0.8 eV, as often high as low. MgO's was about 3 eV too low, and that of an oxide of Al and Ti 1.5 eV too high. So a change in the barrier for electrons between insulators was no better than predicting none.", "caveats": ["By our own rule, a cell is partly crystallised if its cations' strongest Bragg peak is over half a perfect crystal's. Glassy ones have 0.15 to 0.4 of it, and some lie between.", "The hybrid's gaps of these glasses can miss those of real films by about 2 eV either way. Silica's is 9.9 eV against a measured 8.9 (Afanas'ev and Stesmans, 2000), and MgO's barriers on GaN are 2.3 eV for holes and 0.1 for electrons, against a measured 1.2 and 2.8 (Supardan and colleagues, 2019)."], "quench_ps": 13.8, "partly_crystallised": false, "strongest_bragg_peak_of_the_cations": 0.236, "barriers_ev": {"electrons": 0.43, "holes": 1.441}, "r2scan_gap_at_one_k_point_ev": 1.273, "largest_force_left_ev_angstrom": 0.051, "structure_from_learned_potential": {"lattice_angstrom": [[9.567, 5.524, 0.0], [-9.567, 5.524, 0.0], [0.0, 0.0, 46.862]], "sites_fractional": [["Ga", 0.0034, 0.503, 0.5999], ["Ga", 0.1713, 0.832, 0.5981], ["Ga", 0.0037, 0.0018, 0.5969], ["Ga", 0.1724, 0.3441, 0.5983], ["Ga", 0.3344, 0.6582, 0.6002], ["Ga", 0.3384, 0.1681, 0.5981], ["Ga", 0.5068, 0.4995, 0.5987], ["Ga", 0.669, 0.8331, 0.5952], ["Ga", 0.501, 0.9973, 0.5963], ["Ga", 0.6723, 0.3339, 0.5997], ["Ga", 0.836, 0.6727, 0.5987], ["Ga", 0.8368, 0.168, 0.5967], ["N", 0.171, 0.6649, 0.5853], ["N", 0.3354, 0.0007, 0.5846], ["N", 0.1712, 0.1723, 0.5862], ["N", 0.3436, 0.5003, 0.5839], ["N", 0.5008, 0.8314, 0.5841], ["N", 0.5051, 0.3301, 0.585], ["N", 0.6699, 0.6681, 0.584], ["N", 0.8365, 0.0022, 0.5839], ["N", 0.6686, 0.1656, 0.5851], ["N", 0.8343, 0.5041, 0.5853], ["N", 0.0056, 0.8359, 0.5849], ["N", 1.0, 0.3351, 0.5843], ["Ga", 0.1673, 0.6657, 0.5437], ["Ga", 0.3331, 1.0, 0.543], ["Ga", 0.1678, 0.1683, 0.5436], ["Ga", 0.3352, 0.5007, 0.5431], ["Ga", 0.4992, 0.8322, 0.5429], ["Ga", 0.5011, 0.3331, 0.5435], ["Ga", 0.6668, 0.6659, 0.5429], ["Ga", 0.8337, 0.0006, 0.5425], ["Ga", 0.6669, 0.1672, 0.5432], ["Ga", 0.8334, 0.5005, 0.5438], ["Ga", 0.0004, 0.8329, 0.5432], ["Ga", 0.0004, 0.3344, 0.5431], ["N", 0.0, 0.5, 0.5297], ["N", 0.1667, 0.8333, 0.5297], ["N", 0.0, 0.0, 0.5297], ["N", 0.1667, 0.3333, 0.5297], ["N", 0.3333, 0.6667, 0.5297], ["N", 0.3333, 0.1667, 0.5297], ["N", 0.5, 0.5, 0.5297], ["N", 0.6667, 0.8333, 0.5297], ["N", 0.5, 0.0, 0.5297], ["N", 0.6667, 0.3333, 0.5297], ["N", 0.8333, 0.6667, 0.5297], ["N", 0.8333, 0.1667, 0.5297], ["Ga", 0.0, 0.5, 0.4879], ["Ga", 0.1667, 0.8333, 0.4879], ["Ga", 0.0, 0.0, 0.4879], ["Ga", 0.1667, 0.3333, 0.4879], ["Ga", 0.3333, 0.6667, 0.4879], ["Ga", 0.3333, 0.1667, 0.4879], ["Ga", 0.5, 0.5, 0.4879], ["Ga", 0.6667, 0.8333, 0.4879], ["Ga", 0.5, 0.0, 0.4879], ["Ga", 0.6667, 0.3333, 0.4879], ["Ga", 0.8333, 0.6667, 0.4879], ["Ga", 0.8333, 0.1667, 0.4879], ["N", 0.1667, 0.6667, 0.4742], ["N", 0.3333, 1.0, 0.4742], ["N", 0.1667, 0.1667, 0.4742], ["N", 0.3333, 0.5, 0.4742], ["N", 0.5, 0.8333, 0.4742], ["N", 0.5, 0.3333, 0.4742], ["N", 0.6667, 0.6667, 0.4742], ["N", 0.8333, 1.0, 0.4742], ["N", 0.6667, 0.1667, 0.4742], ["N", 0.8333, 0.5, 0.4742], ["N", 0.0, 0.8333, 0.4742], ["N", 1.0, 0.3333, 0.4742], ["Ga", 0.1667, 0.6667, 0.4325], ["Ga", 0.3333, 1.0, 0.4325], ["Ga", 0.1667, 0.1667, 0.4325], ["Ga", 0.3333, 0.5, 0.4325], ["Ga", 0.5, 0.8333, 0.4325], ["Ga", 0.5, 0.3333, 0.4325], ["Ga", 0.6667, 0.6667, 0.4325], ["Ga", 0.8333, 1.0, 0.4325], ["Ga", 0.6667, 0.1667, 0.4325], ["Ga", 0.8333, 0.5, 0.4325], ["Ga", 0.0, 0.8333, 0.4325], ["Ga", 1.0, 0.3333, 0.4325], ["N", 0.0, 0.5, 0.4188], ["N", 0.1667, 0.8333, 0.4188], ["N", 0.0, 0.0, 0.4188], ["N", 0.1667, 0.3333, 0.4188], ["N", 0.3333, 0.6667, 0.4188], ["N", 0.3333, 0.1667, 0.4188], ["N", 0.5, 0.5, 0.4188], ["N", 0.6667, 0.8333, 0.4188], ["N", 0.5, 0.0, 0.4188], ["N", 0.6667, 0.3333, 0.4188], ["N", 0.8333, 0.6667, 0.4188], ["N", 0.8333, 0.1667, 0.4188], ["Ga", 0.0, 0.5, 0.377], ["Ga", 0.1667, 0.8333, 0.377], ["Ga", 0.0, 0.0, 0.377], ["Ga", 0.1667, 0.3333, 0.377], ["Ga", 0.3333, 0.6667, 0.377], ["Ga", 0.3333, 0.1667, 0.377], ["Ga", 0.5, 0.5, 0.377], ["Ga", 0.6667, 0.8333, 0.377], ["Ga", 0.5, 0.0, 0.377], ["Ga", 0.6667, 0.3333, 0.377], ["Ga", 0.8333, 0.6667, 0.377], ["Ga", 0.8333, 0.1667, 0.377], ["N", 0.1667, 0.6667, 0.3634], ["N", 0.3333, 1.0, 0.3634], ["N", 0.1667, 0.1667, 0.3634], ["N", 0.3333, 0.5, 0.3634], ["N", 0.5, 0.8333, 0.3634], ["N", 0.5, 0.3333, 0.3634], ["N", 0.6667, 0.6667, 0.3634], ["N", 0.8333, 1.0, 0.3634], ["N", 0.6667, 0.1667, 0.3634], ["N", 0.8333, 0.5, 0.3634], ["N", 0.0, 0.8333, 0.3634], ["N", 1.0, 0.3333, 0.3634], ["H", 0.3333, 1.0, 0.3416], ["H", 0.1667, 0.1667, 0.3416], ["H", 0.3333, 0.5, 0.3416], ["H", 0.5, 0.8333, 0.3416], ["H", 0.6667, 0.6667, 0.3416], ["H", 0.6667, 0.1667, 0.3416], ["H", 0.8333, 0.5, 0.3416], ["H", 0.0, 0.8333, 0.3416], ["H", 1.0, 0.3333, 0.3416], ["Ga", 0.9921, 0.4977, 0.9934], ["Ga", 0.1686, 0.8269, 0.0012], ["Ga", 0.0032, 0.0018, 0.0026], ["Ga", 0.1661, 0.339, 0.9991], ["Ga", 0.333, 0.6645, 1.0], ["Ga", 0.3269, 0.1585, 0.9995], ["Ga", 0.4978, 0.4944, 0.9987], ["Ga", 0.6684, 0.8308, 0.0021], ["Ga", 0.4963, 0.9962, 0.0001], ["Ga", 0.6605, 0.329, 0.0006], ["Ga", 0.8323, 0.6648, 0.9993], ["Ga", 0.8309, 0.1668, 0.0007], ["N", 0.1613, 0.6544, 0.0129], ["N", 0.3313, 0.9963, 0.0144], ["N", 0.1663, 0.171, 0.0134], ["N", 0.3355, 0.5008, 0.0137], ["N", 0.4984, 0.83, 0.0139], ["N", 0.493, 0.3276, 0.014], ["N", 0.6645, 0.6607, 0.0138], ["N", 0.8354, 0.0009, 0.0145], ["N", 0.6621, 0.1628, 0.0148], ["N", 0.8308, 0.4978, 0.0123], ["N", 0.0018, 0.8318, 0.0138], ["N", 0.9981, 0.3369, 0.0122], ["Ga", 0.1651, 0.6632, 0.0547], ["Ga", 0.3336, 0.0, 0.0556], ["Ga", 0.1676, 0.1684, 0.0553], ["Ga", 0.3343, 0.5003, 0.0551], ["Ga", 0.4993, 0.8329, 0.0555], ["Ga", 0.4993, 0.3328, 0.0551], ["Ga", 0.6661, 0.6648, 0.0553], ["Ga", 0.8337, 0.0009, 0.0559], ["Ga", 0.6659, 0.1662, 0.0556], ["Ga", 0.8341, 0.4996, 0.0543], ["Ga", 0.0002, 0.8325, 0.0555], ["Ga", 0.0002, 0.3353, 0.0541], ["N", 0.0, 0.5, 0.0691], ["N", 0.1667, 0.8333, 0.0691], ["N", 0.0, 0.0, 0.0691], ["N", 0.1667, 0.3333, 0.0691], ["N", 0.3333, 0.6667, 0.0691], ["N", 0.3333, 0.1667, 0.0691], ["N", 0.5, 0.5, 0.0691], ["N", 0.6667, 0.8333, 0.0691], ["N", 0.5, 0.0, 0.0691], ["N", 0.6667, 0.3333, 0.0691], ["N", 0.8333, 0.6667, 0.0691], ["N", 0.8333, 0.1667, 0.0691], ["Ga", 0.0, 0.5, 0.1108], ["Ga", 0.1667, 0.8333, 0.1108], ["Ga", 0.0, 0.0, 0.1108], ["Ga", 0.1667, 0.3333, 0.1108], ["Ga", 0.3333, 0.6667, 0.1108], ["Ga", 0.3333, 0.1667, 0.1108], ["Ga", 0.5, 0.5, 0.1108], ["Ga", 0.6667, 0.8333, 0.1108], ["Ga", 0.5, 0.0, 0.1108], ["Ga", 0.6667, 0.3333, 0.1108], ["Ga", 0.8333, 0.6667, 0.1108], ["Ga", 0.8333, 0.1667, 0.1108], ["N", 0.1667, 0.6667, 0.1245], ["N", 0.3333, 1.0, 0.1245], ["N", 0.1667, 0.1667, 0.1245], ["N", 0.3333, 0.5, 0.1245], ["N", 0.5, 0.8333, 0.1245], ["N", 0.5, 0.3333, 0.1245], ["N", 0.6667, 0.6667, 0.1245], ["N", 0.8333, 1.0, 0.1245], ["N", 0.6667, 0.1667, 0.1245], ["N", 0.8333, 0.5, 0.1245], ["N", 0.0, 0.8333, 0.1245], ["N", 1.0, 0.3333, 0.1245], ["Ga", 0.1667, 0.6667, 0.1663], ["Ga", 0.3333, 1.0, 0.1663], ["Ga", 0.1667, 0.1667, 0.1663], ["Ga", 0.3333, 0.5, 0.1663], ["Ga", 0.5, 0.8333, 0.1663], ["Ga", 0.5, 0.3333, 0.1663], ["Ga", 0.6667, 0.6667, 0.1663], ["Ga", 0.8333, 1.0, 0.1663], ["Ga", 0.6667, 0.1667, 0.1663], ["Ga", 0.8333, 0.5, 0.1663], ["Ga", 0.0, 0.8333, 0.1663], ["Ga", 1.0, 0.3333, 0.1663], ["N", 0.0, 0.5, 0.1799], ["N", 0.1667, 0.8333, 0.1799], ["N", 0.0, 0.0, 0.1799], ["N", 0.1667, 0.3333, 0.1799], ["N", 0.3333, 0.6667, 0.1799], ["N", 0.3333, 0.1667, 0.1799], ["N", 0.5, 0.5, 0.1799], ["N", 0.6667, 0.8333, 0.1799], ["N", 0.5, 0.0, 0.1799], ["N", 0.6667, 0.3333, 0.1799], ["N", 0.8333, 0.6667, 0.1799], ["N", 0.8333, 0.1667, 0.1799], ["Ga", 0.0, 0.5, 0.2217], ["Ga", 0.1667, 0.8333, 0.2217], ["Ga", 0.0, 0.0, 0.2217], ["Ga", 0.1667, 0.3333, 0.2217], ["Ga", 0.3333, 0.6667, 0.2217], ["Ga", 0.3333, 0.1667, 0.2217], ["Ga", 0.5, 0.5, 0.2217], ["Ga", 0.6667, 0.8333, 0.2217], ["Ga", 0.5, 0.0, 0.2217], ["Ga", 0.6667, 0.3333, 0.2217], ["Ga", 0.8333, 0.6667, 0.2217], ["Ga", 0.8333, 0.1667, 0.2217], ["N", 0.1667, 0.6667, 0.2353], ["N", 0.3333, 1.0, 0.2353], ["N", 0.1667, 0.1667, 0.2353], ["N", 0.3333, 0.5, 0.2353], ["N", 0.5, 0.8333, 0.2353], ["N", 0.5, 0.3333, 0.2353], ["N", 0.6667, 0.6667, 0.2353], ["N", 0.8333, 1.0, 0.2353], ["N", 0.6667, 0.1667, 0.2353], ["N", 0.8333, 0.5, 0.2353], ["N", 0.0, 0.8333, 0.2353], ["N", 1.0, 0.3333, 0.2353], ["H", 0.3333, 1.0, 0.2571], ["H", 0.1667, 0.1667, 0.2571], ["H", 0.3333, 0.5, 0.2571], ["H", 0.5, 0.8333, 0.2571], ["H", 0.6667, 0.6667, 0.2571], ["H", 0.6667, 0.1667, 0.2571], ["H", 0.8333, 0.5, 0.2571], ["H", 0.0, 0.8333, 0.2571], ["H", 1.0, 0.3333, 0.2571], ["N", 0.1892, 0.8293, 0.6382], ["La", 0.0201, 0.0693, 0.871], ["O", 0.1453, 0.1268, 0.9093], ["O", 0.9905, 0.6756, 0.689], ["O", 0.8207, 0.1942, 0.9626], ["O", 0.9852, 0.3934, 0.9044], ["Ge", 0.311, 0.749, 0.7432], ["O", 0.7718, 0.1185, 0.7233], ["N", 0.9707, 0.5353, 0.9519], ["N", 0.6303, 0.3021, 0.9606], ["Ge", 0.4506, 0.5564, 0.88], ["O", 0.4159, 0.0806, 0.8108], ["Ge", 0.3373, 0.4902, 0.9443], ["O", 0.4877, 0.9719, 0.6369], ["O", 0.4194, 0.3076, 0.6885], ["Ge", 0.2521, 0.4964, 0.7544], ["Ge", 0.0843, 0.674, 0.659], ["O", 0.696, 0.3172, 0.6391], ["Ge", 0.1616, 0.0362, 0.9376], ["Ge", 0.1553, 0.52, 0.8968], ["Ge", 0.6837, 0.1729, 0.8771], ["O", 0.1479, 0.1808, 0.7001], ["O", 0.5733, 0.8749, 0.91], ["O", 0.4064, 0.6875, 0.6372], ["O", 0.0281, 0.0917, 0.7527], ["O", 0.8638, 0.1948, 0.6379], ["O", 0.5638, 0.8641, 0.6877], ["N", 0.5589, 0.0157, 0.8579], ["O", 0.7919, 0.3498, 0.6912], ["Ge", 0.6131, 0.3971, 0.8849], ["O", 0.6466, 0.2951, 0.8601], ["N", 0.3147, 0.1438, 0.9587], ["O", 0.6847, 0.8575, 0.6362], ["O", 0.521, 0.4595, 0.8637], ["O", 0.1769, 0.392, 0.9611], ["O", 0.1963, 0.7567, 0.7687], ["Ge", 0.8532, 0.4129, 0.9234], ["Ge", 0.0974, 0.7134, 0.9377], ["Ge", 0.7668, 0.3316, 0.793], ["O", 0.1658, 0.24, 0.6482], ["N", 0.5132, 0.986, 0.9593], ["O", 0.7035, 0.8558, 0.7356], ["Ge", 0.8418, 0.8467, 0.9493], ["N", 0.6873, 0.8427, 0.9619], ["Ge", 0.9853, 0.1607, 0.6611], ["O", 0.5389, 0.484, 0.6359], ["O", 0.7933, 0.7483, 0.6893], ["O", 0.8553, 0.8916, 0.9119], ["Ge", 0.2413, 0.9798, 0.8226], ["Ge", 0.6882, 0.8191, 0.8978], ["O", 0.9265, 0.7003, 0.786], ["Ge", 0.7577, 0.2685, 0.7256], ["La", 0.2554, 0.649, 0.8182], ["Ge", 0.1379, 0.0774, 0.7297], ["O", 0.1823, 0.6833, 0.9075], ["N", 0.7079, 0.1498, 0.7981], ["Ge", 0.5533, 0.0507, 0.8188], ["N", 0.9628, 0.5183, 0.6395], ["Ge", 0.1919, 0.4827, 0.6644], ["O", 0.8475, 0.7014, 0.9603], ["N", 0.8663, 0.004, 0.6814], ["Ge", 0.8354, 0.8576, 0.656], ["Ge", 0.5754, 0.6898, 0.747], ["O", 0.5469, 0.5662, 0.7186], ["Ge", 0.3266, 0.9837, 0.6562], ["Ge", 0.5376, 0.8452, 0.9475], ["Ge", 0.0815, 0.8238, 0.7717], ["La", 0.9495, 0.1945, 0.782], ["Ge", 0.3849, 0.4233, 0.7087], ["N", 0.4115, 0.6733, 0.7602], ["O", 0.5057, 0.8662, 0.8137], ["O", 0.1536, 0.9791, 0.7895], ["O", 0.2046, 0.6384, 0.6757], ["O", 0.7798, 0.4988, 0.9019], ["O", 0.8624, 0.3458, 0.7558], ["O", 0.1922, 0.5784, 0.7292], ["N", 0.6699, 0.4141, 0.7877], ["O", 0.2029, 0.8091, 0.828], ["O", 0.2131, 0.8092, 0.9645], ["Ge", 0.726, 0.9619, 0.7063], ["O", 0.4557, 0.0564, 0.6837], ["O", 0.3027, 0.0987, 0.7367], ["O", 0.1727, 0.0432, 0.8468], ["N", 0.4738, 0.4609, 0.9578], ["O", 0.1776, 0.4653, 0.6274], ["O", 0.0216, 0.3346, 0.6761], ["O", 0.2027, 0.0049, 0.6796], ["O", 0.8308, 0.7119, 0.6377], ["O", 0.4779, 0.2944, 0.9087], ["O", 0.3498, 0.1442, 0.6384], ["O", 0.6562, 0.6577, 0.7749], ["Ge", 0.4746, 0.3012, 0.9462], ["O", 0.1253, 0.4872, 0.8578], ["Ge", 0.5269, 0.8439, 0.6515], ["O", 0.9316, 0.4095, 0.8145], ["Ge", 0.91, 0.7312, 0.7125], ["N", 0.4259, 0.667, 0.8547], ["O", 0.5979, 0.6418, 0.9038], ["O", 0.0449, 0.8692, 0.7343], ["O", 0.0054, 0.9954, 0.9614], ["O", 0.4199, 0.9175, 0.7322], ["Ge", 0.6563, 0.1566, 0.9491], ["Ge", 0.258, 0.1799, 0.6701], ["Ge", 0.4307, 0.0744, 0.72], ["O", 0.1562, 0.4321, 0.7845], ["O", 0.7237, 0.8761, 0.8618], ["O", 0.8484, 0.2007, 0.8638], ["O", 0.0387, 0.2281, 0.829], ["N", 0.7139, 0.2231, 0.9136], ["N", 0.3005, 0.4878, 0.9053], ["Ge", 0.7595, 0.5779, 0.7722], ["O", 0.3879, 0.6734, 0.9581], ["O", 0.2868, 0.37, 0.74], ["La", 0.6696, 0.4905, 0.6687], ["O", 0.5831, 0.222, 0.7313], ["Ge", 0.8588, 0.346, 0.656], ["Ge", 0.552, 0.8483, 0.8504], ["Ge", 0.9772, 0.3345, 0.8433], ["O", 0.9736, 0.0013, 0.6361], ["O", 0.0883, 0.8616, 0.9231], ["O", 0.806, 0.5899, 0.7342], ["O", 0.3331, 0.4916, 0.6816]]}, "structure_after_r2scan": {"lattice_angstrom": [[9.567, 5.524, 0.0], [-9.567, 5.524, 0.0], [0.0, 0.0, 46.862]], "sites_fractional": [["Ga", 0.004, 0.5031, 0.6009], ["Ga", 0.1708, 0.8325, 0.5985], ["Ga", 0.0034, 0.002, 0.5977], ["Ga", 0.1706, 0.343, 0.5996], ["Ga", 0.3329, 0.6581, 0.6002], ["Ga", 0.3377, 0.1686, 0.5976], ["Ga", 0.5055, 0.4994, 0.5988], ["Ga", 0.6682, 0.8327, 0.5952], ["Ga", 0.5009, 0.9977, 0.5961], ["Ga", 0.6721, 0.3338, 0.5996], ["Ga", 0.8355, 0.6723, 0.5989], ["Ga", 0.8365, 0.1681, 0.5976], ["N", 0.17, 0.6654, 0.5854], ["N", 0.3351, 0.0007, 0.5846], ["N", 0.1701, 0.1721, 0.5863], ["N", 0.3412, 0.4994, 0.5843], ["N", 0.5003, 0.8314, 0.5842], ["N", 0.5052, 0.3309, 0.585], ["N", 0.6693, 0.6678, 0.5841], ["N", 0.8363, 0.0023, 0.5844], ["N", 0.6689, 0.1657, 0.5852], ["N", 0.8348, 0.504, 0.5856], ["N", 0.0051, 0.8362, 0.5851], ["N", 0.9991, 0.3345, 0.5847], ["Ga", 0.1669, 0.6656, 0.5438], ["Ga", 0.333, 0.9998, 0.5429], ["Ga", 0.1673, 0.1684, 0.5437], ["Ga", 0.3347, 0.5003, 0.5433], ["Ga", 0.4991, 0.8322, 0.5428], ["Ga", 0.5013, 0.3335, 0.5434], ["Ga", 0.6668, 0.6659, 0.5428], ["Ga", 0.8339, 0.001, 0.5427], ["Ga", 0.6673, 0.1673, 0.5432], ["Ga", 0.8337, 0.5007, 0.544], ["Ga", 0.0004, 0.8331, 0.5433], ["Ga", 0.0003, 0.3344, 0.5434], ["N", 0.0, 0.5, 0.5297], ["N", 0.1667, 0.8333, 0.5297], ["N", 0.0, 0.0, 0.5297], ["N", 0.1667, 0.3333, 0.5297], ["N", 0.3333, 0.6667, 0.5297], ["N", 0.3333, 0.1667, 0.5297], ["N", 0.5, 0.5, 0.5297], ["N", 0.6667, 0.8333, 0.5297], ["N", 0.5, 0.0, 0.5297], ["N", 0.6667, 0.3333, 0.5297], ["N", 0.8333, 0.6667, 0.5297], ["N", 0.8333, 0.1667, 0.5297], ["Ga", 0.0, 0.5, 0.4879], ["Ga", 0.1667, 0.8333, 0.4879], ["Ga", 0.0, 0.0, 0.4879], ["Ga", 0.1667, 0.3333, 0.4879], ["Ga", 0.3333, 0.6667, 0.4879], ["Ga", 0.3333, 0.1667, 0.4879], ["Ga", 0.5, 0.5, 0.4879], ["Ga", 0.6667, 0.8333, 0.4879], ["Ga", 0.5, 0.0, 0.4879], ["Ga", 0.6667, 0.3333, 0.4879], ["Ga", 0.8333, 0.6667, 0.4879], ["Ga", 0.8333, 0.1667, 0.4879], ["N", 0.1667, 0.6667, 0.4742], ["N", 0.3333, 1.0, 0.4742], ["N", 0.1667, 0.1667, 0.4742], ["N", 0.3333, 0.5, 0.4742], ["N", 0.5, 0.8333, 0.4742], ["N", 0.5, 0.3333, 0.4742], ["N", 0.6667, 0.6667, 0.4742], ["N", 0.8333, 1.0, 0.4742], ["N", 0.6667, 0.1667, 0.4742], ["N", 0.8333, 0.5, 0.4742], ["N", 0.0, 0.8333, 0.4742], ["N", 1.0, 0.3333, 0.4742], ["Ga", 0.1667, 0.6667, 0.4325], ["Ga", 0.3333, 1.0, 0.4325], ["Ga", 0.1667, 0.1667, 0.4325], ["Ga", 0.3333, 0.5, 0.4325], ["Ga", 0.5, 0.8333, 0.4325], ["Ga", 0.5, 0.3333, 0.4325], ["Ga", 0.6667, 0.6667, 0.4325], ["Ga", 0.8333, 1.0, 0.4325], ["Ga", 0.6667, 0.1667, 0.4325], ["Ga", 0.8333, 0.5, 0.4325], ["Ga", 0.0, 0.8333, 0.4325], ["Ga", 1.0, 0.3333, 0.4325], ["N", 0.0, 0.5, 0.4188], ["N", 0.1667, 0.8333, 0.4188], ["N", 0.0, 0.0, 0.4188], ["N", 0.1667, 0.3333, 0.4188], ["N", 0.3333, 0.6667, 0.4188], ["N", 0.3333, 0.1667, 0.4188], ["N", 0.5, 0.5, 0.4188], ["N", 0.6667, 0.8333, 0.4188], ["N", 0.5, 0.0, 0.4188], ["N", 0.6667, 0.3333, 0.4188], ["N", 0.8333, 0.6667, 0.4188], ["N", 0.8333, 0.1667, 0.4188], ["Ga", 0.0, 0.5, 0.377], ["Ga", 0.1667, 0.8333, 0.377], ["Ga", 0.0, 0.0, 0.377], ["Ga", 0.1667, 0.3333, 0.377], ["Ga", 0.3333, 0.6667, 0.377], ["Ga", 0.3333, 0.1667, 0.377], ["Ga", 0.5, 0.5, 0.377], ["Ga", 0.6667, 0.8333, 0.377], ["Ga", 0.5, 0.0, 0.377], ["Ga", 0.6667, 0.3333, 0.377], ["Ga", 0.8333, 0.6667, 0.377], ["Ga", 0.8333, 0.1667, 0.377], ["N", 0.1667, 0.6667, 0.3634], ["N", 0.3333, 1.0, 0.3634], ["N", 0.1667, 0.1667, 0.3634], ["N", 0.3333, 0.5, 0.3634], ["N", 0.5, 0.8333, 0.3634], ["N", 0.5, 0.3333, 0.3634], ["N", 0.6667, 0.6667, 0.3634], ["N", 0.8333, 1.0, 0.3634], ["N", 0.6667, 0.1667, 0.3634], ["N", 0.8333, 0.5, 0.3634], ["N", 0.0, 0.8333, 0.3634], ["N", 1.0, 0.3333, 0.3634], ["H", 0.3333, 1.0, 0.3416], ["H", 0.1667, 0.1667, 0.3416], ["H", 0.3333, 0.5, 0.3416], ["H", 0.5, 0.8333, 0.3416], ["H", 0.6667, 0.6667, 0.3416], ["H", 0.6667, 0.1667, 0.3416], ["H", 0.8333, 0.5, 0.3416], ["H", 0.0, 0.8333, 0.3416], ["H", 1.0, 0.3333, 0.3416], ["Ga", 0.9913, 0.5002, 0.9937], ["Ga", 0.1676, 0.8288, 0.0015], ["Ga", 0.0017, 0.0034, 0.0028], ["Ga", 0.1645, 0.3411, 0.9995], ["Ga", 0.3318, 0.6659, 0.0004], ["Ga", 0.3255, 0.16, 0.9997], ["Ga", 0.4957, 0.4958, 0.9991], ["Ga", 0.6669, 0.832, 0.0023], ["Ga", 0.4956, 0.9981, 0.0007], ["Ga", 0.6594, 0.3313, 0.0008], ["Ga", 0.8315, 0.6673, 0.9995], ["Ga", 0.8296, 0.1687, 0.0008], ["N", 0.1606, 0.6564, 0.013], ["N", 0.3304, 0.998, 0.0146], ["N", 0.1652, 0.1727, 0.0135], ["N", 0.3344, 0.5026, 0.014], ["N", 0.4975, 0.8315, 0.0141], ["N", 0.4916, 0.3291, 0.0141], ["N", 0.6633, 0.6621, 0.0139], ["N", 0.8341, 0.0025, 0.0145], ["N", 0.6613, 0.1652, 0.015], ["N", 0.8301, 0.5, 0.0124], ["N", 0.0012, 0.8339, 0.0139], ["N", 0.9966, 0.3384, 0.0124], ["Ga", 0.165, 0.6634, 0.0548], ["Ga", 0.3335, 0.0003, 0.0557], ["Ga", 0.1674, 0.1686, 0.0553], ["Ga", 0.334, 0.5005, 0.0553], ["Ga", 0.4992, 0.8331, 0.0556], ["Ga", 0.499, 0.3329, 0.0552], ["Ga", 0.666, 0.6649, 0.0553], ["Ga", 0.8336, 0.0011, 0.0559], ["Ga", 0.6658, 0.1666, 0.0557], ["Ga", 0.834, 0.5, 0.0544], ["Ga", 0.0001, 0.8328, 0.0555], ["Ga", 0.9998, 0.3355, 0.0543], ["N", 0.0, 0.5, 0.0691], ["N", 0.1667, 0.8333, 0.0691], ["N", 0.0, 0.0, 0.0691], ["N", 0.1667, 0.3333, 0.0691], ["N", 0.3333, 0.6667, 0.0691], ["N", 0.3333, 0.1667, 0.0691], ["N", 0.5, 0.5, 0.0691], ["N", 0.6667, 0.8333, 0.0691], ["N", 0.5, 0.0, 0.0691], ["N", 0.6667, 0.3333, 0.0691], ["N", 0.8333, 0.6667, 0.0691], ["N", 0.8333, 0.1667, 0.0691], ["Ga", 0.0, 0.5, 0.1108], ["Ga", 0.1667, 0.8333, 0.1108], ["Ga", 0.0, 0.0, 0.1108], ["Ga", 0.1667, 0.3333, 0.1108], ["Ga", 0.3333, 0.6667, 0.1108], ["Ga", 0.3333, 0.1667, 0.1108], ["Ga", 0.5, 0.5, 0.1108], ["Ga", 0.6667, 0.8333, 0.1108], ["Ga", 0.5, 0.0, 0.1108], ["Ga", 0.6667, 0.3333, 0.1108], ["Ga", 0.8333, 0.6667, 0.1108], ["Ga", 0.8333, 0.1667, 0.1108], ["N", 0.1667, 0.6667, 0.1245], ["N", 0.3333, 1.0, 0.1245], ["N", 0.1667, 0.1667, 0.1245], ["N", 0.3333, 0.5, 0.1245], ["N", 0.5, 0.8333, 0.1245], ["N", 0.5, 0.3333, 0.1245], ["N", 0.6667, 0.6667, 0.1245], ["N", 0.8333, 1.0, 0.1245], ["N", 0.6667, 0.1667, 0.1245], ["N", 0.8333, 0.5, 0.1245], ["N", 0.0, 0.8333, 0.1245], ["N", 1.0, 0.3333, 0.1245], ["Ga", 0.1667, 0.6667, 0.1663], ["Ga", 0.3333, 1.0, 0.1663], ["Ga", 0.1667, 0.1667, 0.1663], ["Ga", 0.3333, 0.5, 0.1663], ["Ga", 0.5, 0.8333, 0.1663], ["Ga", 0.5, 0.3333, 0.1663], ["Ga", 0.6667, 0.6667, 0.1663], ["Ga", 0.8333, 1.0, 0.1663], ["Ga", 0.6667, 0.1667, 0.1663], ["Ga", 0.8333, 0.5, 0.1663], ["Ga", 0.0, 0.8333, 0.1663], ["Ga", 1.0, 0.3333, 0.1663], ["N", 0.0, 0.5, 0.1799], ["N", 0.1667, 0.8333, 0.1799], ["N", 0.0, 0.0, 0.1799], ["N", 0.1667, 0.3333, 0.1799], ["N", 0.3333, 0.6667, 0.1799], ["N", 0.3333, 0.1667, 0.1799], ["N", 0.5, 0.5, 0.1799], ["N", 0.6667, 0.8333, 0.1799], ["N", 0.5, 0.0, 0.1799], ["N", 0.6667, 0.3333, 0.1799], ["N", 0.8333, 0.6667, 0.1799], ["N", 0.8333, 0.1667, 0.1799], ["Ga", 0.0, 0.5, 0.2217], ["Ga", 0.1667, 0.8333, 0.2217], ["Ga", 0.0, 0.0, 0.2217], ["Ga", 0.1667, 0.3333, 0.2217], ["Ga", 0.3333, 0.6667, 0.2217], ["Ga", 0.3333, 0.1667, 0.2217], ["Ga", 0.5, 0.5, 0.2217], ["Ga", 0.6667, 0.8333, 0.2217], ["Ga", 0.5, 0.0, 0.2217], ["Ga", 0.6667, 0.3333, 0.2217], ["Ga", 0.8333, 0.6667, 0.2217], ["Ga", 0.8333, 0.1667, 0.2217], ["N", 0.1667, 0.6667, 0.2353], ["N", 0.3333, 1.0, 0.2353], ["N", 0.1667, 0.1667, 0.2353], ["N", 0.3333, 0.5, 0.2353], ["N", 0.5, 0.8333, 0.2353], ["N", 0.5, 0.3333, 0.2353], ["N", 0.6667, 0.6667, 0.2353], ["N", 0.8333, 1.0, 0.2353], ["N", 0.6667, 0.1667, 0.2353], ["N", 0.8333, 0.5, 0.2353], ["N", 0.0, 0.8333, 0.2353], ["N", 1.0, 0.3333, 0.2353], ["H", 0.3333, 1.0, 0.2571], ["H", 0.1667, 0.1667, 0.2571], ["H", 0.3333, 0.5, 0.2571], ["H", 0.5, 0.8333, 0.2571], ["H", 0.6667, 0.6667, 0.2571], ["H", 0.6667, 0.1667, 0.2571], ["H", 0.8333, 0.5, 0.2571], ["H", 0.0, 0.8333, 0.2571], ["H", 1.0, 0.3333, 0.2571], ["N", 0.1888, 0.8316, 0.6388], ["La", 0.0147, 0.0735, 0.8714], ["O", 0.1383, 0.1308, 0.9098], ["O", 0.9931, 0.6813, 0.6911], ["O", 0.8165, 0.1974, 0.963], ["O", 0.9774, 0.4019, 0.9042], ["Ge", 0.2793, 0.7362, 0.7405], ["O", 0.7654, 0.1186, 0.7231], ["N", 0.9662, 0.5398, 0.9524], ["N", 0.6276, 0.3058, 0.9609], ["Ge", 0.4426, 0.5604, 0.8803], ["O", 0.4106, 0.0874, 0.8118], ["Ge", 0.3335, 0.4942, 0.9445], ["O", 0.4874, 0.9746, 0.6367], ["O", 0.4099, 0.3073, 0.6883], ["Ge", 0.2371, 0.4903, 0.7535], ["Ge", 0.08, 0.6784, 0.6599], ["O", 0.6934, 0.3192, 0.6391], ["Ge", 0.1581, 0.04, 0.9377], ["Ge", 0.1488, 0.5253, 0.8968], ["Ge", 0.6772, 0.1776, 0.8775], ["O", 0.1301, 0.1717, 0.6974], ["O", 0.5716, 0.8822, 0.9104], ["O", 0.3978, 0.6886, 0.6377], ["O", 0.0204, 0.0996, 0.7519], ["O", 0.8627, 0.1975, 0.6389], ["O", 0.5547, 0.8636, 0.6878], ["N", 0.5523, 0.0208, 0.8584], ["O", 0.7822, 0.349, 0.6917], ["Ge", 0.6068, 0.4024, 0.8851], ["O", 0.6435, 0.3024, 0.8606], ["N", 0.3117, 0.1462, 0.9588], ["O", 0.6792, 0.8537, 0.6363], ["O", 0.514, 0.4644, 0.8641], ["O", 0.1743, 0.3993, 0.962], ["O", 0.1725, 0.7478, 0.7677], ["Ge", 0.8455, 0.4185, 0.924], ["Ge", 0.0926, 0.7176, 0.9379], ["Ge", 0.7609, 0.3378, 0.7928], ["O", 0.1618, 0.2434, 0.6472], ["N", 0.512, 0.989, 0.9601], ["O", 0.6936, 0.8554, 0.7354], ["Ge", 0.8394, 0.8506, 0.949], ["N", 0.6848, 0.8456, 0.9621], ["Ge", 0.9855, 0.1639, 0.6635], ["O", 0.5292, 0.4841, 0.6363], ["O", 0.7876, 0.7474, 0.6889], ["O", 0.85, 0.8935, 0.9116], ["Ge", 0.2351, 0.9826, 0.8221], ["Ge", 0.6824, 0.8225, 0.8976], ["O", 0.9094, 0.7213, 0.7868], ["Ge", 0.7445, 0.2644, 0.7259], ["La", 0.2504, 0.6506, 0.8178], ["Ge", 0.126, 0.0792, 0.729], ["O", 0.1792, 0.6896, 0.9078], ["N", 0.7039, 0.1575, 0.7996], ["Ge", 0.5475, 0.0562, 0.8193], ["N", 0.9597, 0.5208, 0.6407], ["Ge", 0.1862, 0.4876, 0.6646], ["O", 0.8452, 0.7061, 0.9607], ["N", 0.8568, 0.0025, 0.6812], ["Ge", 0.832, 0.8581, 0.6559], ["Ge", 0.5606, 0.6905, 0.746], ["O", 0.5393, 0.5647, 0.7186], ["Ge", 0.3294, 0.9875, 0.6559], ["Ge", 0.5351, 0.8486, 0.9477], ["Ge", 0.0694, 0.8272, 0.7718], ["La", 0.9424, 0.1973, 0.7831], ["Ge", 0.3778, 0.4245, 0.7082], ["N", 0.3925, 0.6718, 0.7568], ["O", 0.4987, 0.871, 0.8142], ["O", 0.1525, 0.9849, 0.7886], ["O", 0.2003, 0.6425, 0.677], ["O", 0.7704, 0.5046, 0.9031], ["O", 0.8486, 0.3456, 0.7559], ["O", 0.1594, 0.56, 0.7298], ["N", 0.6679, 0.4252, 0.7902], ["O", 0.1953, 0.8105, 0.8264], ["O", 0.2092, 0.8123, 0.9647], ["Ge", 0.718, 0.9621, 0.7059], ["O", 0.4613, 0.0711, 0.6828], ["O", 0.2948, 0.1109, 0.7357], ["O", 0.1625, 0.0409, 0.8466], ["N", 0.4674, 0.4615, 0.9584], ["O", 0.1712, 0.4677, 0.6277], ["O", 0.0183, 0.3376, 0.6773], ["O", 0.2072, 0.0083, 0.6801], ["O", 0.8269, 0.7103, 0.6379], ["O", 0.4716, 0.2973, 0.9088], ["O", 0.3455, 0.1447, 0.6379], ["O", 0.6338, 0.6538, 0.7749], ["Ge", 0.4716, 0.3047, 0.9463], ["O", 0.1194, 0.4914, 0.8578], ["Ge", 0.5229, 0.8439, 0.6514], ["O", 0.9279, 0.4145, 0.8141], ["Ge", 0.9029, 0.7333, 0.7128], ["N", 0.4175, 0.6726, 0.8558], ["O", 0.5885, 0.6459, 0.9045], ["O", 0.0348, 0.8751, 0.7342], ["O", 0.0024, 0.9993, 0.9616], ["O", 0.3726, 0.9008, 0.7266], ["Ge", 0.6524, 0.1591, 0.9492], ["Ge", 0.2533, 0.1797, 0.6687], ["Ge", 0.4135, 0.0736, 0.7184], ["O", 0.1525, 0.4297, 0.7849], ["O", 0.7159, 0.8798, 0.8618], ["O", 0.8424, 0.2069, 0.8643], ["O", 0.0293, 0.2302, 0.8296], ["N", 0.7087, 0.2279, 0.914], ["N", 0.2933, 0.4923, 0.9058], ["Ge", 0.7479, 0.585, 0.773], ["O", 0.3866, 0.6768, 0.9586], ["O", 0.2734, 0.3657, 0.7386], ["La", 0.6624, 0.4905, 0.6684], ["O", 0.5686, 0.2077, 0.7333], ["Ge", 0.8543, 0.3467, 0.6567], ["Ge", 0.5435, 0.853, 0.851], ["Ge", 0.9692, 0.3393, 0.8434], ["O", 0.9748, 0.9998, 0.6371], ["O", 0.082, 0.8651, 0.9236], ["O", 0.7994, 0.5956, 0.7352], ["O", 0.3273, 0.4964, 0.6818]]}, "definitions": "The barrier for holes is the channel's valence edge less the insulator's, and that for electrons is the insulator's conduction edge less the channel's. By our own rule, the glass's valence edge passes over one filled level for every 20 anions, which in oxides usually puts it 0.2 to 0.7 eV under the highest, and with nitrogen can put it further. Its conduction edge passes over up to as many empty levels that are spread over fewer than ten atoms.", "run_times": ["r²SCAN and HSE06 on the channel's crystal (4 atoms): 11 s on 16 vCPUs (Intel Xeon).", "melt, quench and vibrations of the glass with PET-MAD, 6 runs (111 atoms): 2,369 to 2,764 s each on 4 vCPUs (AMD EPYC).", "r²SCAN relaxation of the glass in the DFT code, 6 runs (111 atoms): 261 to 869 s each on 16 vCPUs (AMD EPYC, Intel Xeon).", "levels of the glass in the DFT code, once with HSE06 and twice with dielectric-dependent PBE0, 6 runs (111 atoms): 520 to 758 s each on 16 vCPUs (AMD EPYC, Intel Xeon).", "melt and quench of the insulator on the channel with PET-MAD, 10 runs (290 atoms): 1,099 to 2,039 s each on 16 vCPUs (AMD EPYC).", "r²SCAN relaxation of the stack in the DFT code, 10 runs (380 atoms): 411 to 968 s each on 16 vCPUs (AMD EPYC, Intel Xeon)."]}